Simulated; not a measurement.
{"formula": "Cd2Nb2O7", "space_group": "Fd-3m", "property": "band gap", "method": {"name": "HSE06, without phonons or spin–orbit coupling, but for the values that name the coupling", "program": "dft", "known_error": "In our tests on 25 oxides of early transition metals to which it gave 2 to 4 eV, HSE06 missed the measured gap, mostly an edge of absorption, by 0.4 eV on average, and was usually too wide."}, "structure": {"origin_choice": 2, "cell": {"a": 10.389}, "sites": [["Cd", "16c", 0, 0, 0], ["Nb", "16d", 0.5, 0.5, 0.5], ["O", "8a", 0.125, 0.125, 0.125], ["O", "48f", 0.4317, 0.125, 0.125]], "relaxed_in": "r²SCAN", "starting_structure": "a measured one from the Crystallography Open Database"}, "values": {"band_gap_eV": 3.55, "gap_type": "indirect", "valence_top_at": "L", "conduction_bottom_at": "Γ", "least_direct_gap_eV": 4.01, "least_direct_gap_at": "Γ", "band_gap_with_spin_orbit_eV": 3.54}, "ground_state": {"method": "r²SCAN", "program": "dft", "energy_above_hull_meV_per_atom": 13, "band_gap_eV": 2.57, "magnetic_order": "none"}, "notes_on_the_results": {"notes": ["The gap with spin–orbit coupling is HSE06's, less the 0.01 eV that the coupling takes from the gap in r²SCAN on this structure."]}, "run_times": {"this_property": ["HSE06 single point with band energies (22 atoms, 3×3×3 k-mesh, bands at 3 k-points): 33 s on 16 vCPUs (AMD EPYC).", "r²SCAN+SOC single point with band energies (22 atoms, 3×3×3 k-mesh, with a search for the band edges over many further k-points): 11 s on 16 vCPUs (AMD EPYC).", "Together these used 12 vCPU-minutes.", "Of these, the runs added for a study of the band edges with spin–orbit coupling (methods run: r²SCAN+SOC) used 2.9 vCPU-minutes.", "A calculation may also rest on runs that weren't added for it."]}}